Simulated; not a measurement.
{"formula": "TlMgAsO4·6H2O", "space_group": "Pmn2_1", "property": "band gap under pressure", "method": {"name": "r²SCAN+rVV10, from cells of slightly less and more volume with the shape and atoms relaxed, at 0 K", "program": "dft", "known_error": "In our tests of r²SCAN on nine mostly stiff crystals without moments, the gap's dE/d ln V was on average 1.0 eV from the measured one and its dE/dP 7 meV per GPa, though a soft crystal's error per GPa can be many times that."}, "notes": ["Its molecules, chains or layers are only weakly bound to one another, so the modulus, and any slope per GPa, is rough.", "The slopes leave out spin–orbit coupling, which can change them.", "The remaining notes are on the crystal's structure and ground state.", "The gap in r²SCAN+rVV10 is typically 20 to 30% too narrow, by our tests.", "With spin–orbit coupling a gap in r²SCAN+rVV10 is usually too narrow, so it needn't be nearer the real one than the gap without."], "caution": "Some of these results are doubtful; see the notes after them.", "structure": {"cell": {"a": 6.921, "b": 6.157, "c": 11.236}, "sites": [["Tl", "2a", 0, 0.1324, -0.0014], ["Mg", "2a", 0, 0.1169, 0.6564], ["H", "2a", 0, 0.6674, 0.6252], ["H", "2a", 0, 0.7771, 0.4967], ["H", "4b", 0.1148, 0.4952, 0.7736], ["H", "4b", 0.1774, 0.6901, 0.0835], ["H", "4b", 0.1799, 0.8934, 0.3052], ["H", "4b", 0.204, 0.2812, 0.465], ["H", "4b", 0.2417, 0.8669, 0.7891], ["As", "2a", 0, 0.5115, 0.2854], ["O", "2a", 0, 0.4312, 0.7324], ["O", "2a", 0, 0.5431, 0.1366], ["O", "2a", 0, 0.7589, 0.3524], ["O", "2a", 0, 0.8068, 0.5839], ["O", "4b", 0.2013, 0.3791, 0.33], ["O", "4b", 0.2042, 0.0216, 0.7792], ["O", "4b", 0.2234, 0.2149, 0.5449]], "relaxed_in": "r²SCAN+rVV10", "starting_structure": "a calculated one from the Materials Project"}, "values": {"gap_slope_with_pressure_meV_per_GPa": null, "gap_slope_with_log_volume_eV": null, "least_direct_gap_slope_with_log_volume_eV": -3.72, "hydrostatic_bulk_modulus_GPa": 46.6}, "ground_state": {"method": "r²SCAN+rVV10", "program": "dft", "energy_above_hull_meV_per_atom": 0, "band_gap_eV": 4.99, "band_gap_with_spin_orbit_eV": 4.7, "magnetic_order": "none"}, "notes_on_the_results": {"notes": ["With 2% less and more volume (steps of 0.02 in ln V), and the shape and atoms relaxed, the pressure changes by +0.96 and −0.91 GPa, which is a bulk modulus of 46.6 GPa. Each 1% of volume changes a by 0.50%, b by 0.23% and c by 0.27%.", "The r²SCAN+rVV10 gap changes by +65 meV when squeezed and by −75 meV when stretched. Those make no single slope, as the bottom of the conduction bands moves to another k-point when squeezed. The squeezed side alone gives a dE/d ln V of −3.26 eV and the stretched side −3.75, and neither counts as a result.", "The least direct gap changes by +72 meV when squeezed and by −77 meV when stretched, so its dE/d ln V is −3.72 eV and its dE/dP is 79.7 meV per GPa.", "Its elastic constants didn't settle whether the structure is mechanically stable, and these results are for it with its symmetry kept."]}, "run_times": {"this_property": ["r²SCAN+rVV10 relaxation in a fixed cell, 8 runs (50 atoms, 90 k-points): from 25 s (1 step) to 61 s (6 steps) on 16 vCPUs (AMD EPYC), summing to 5.9 min.", "r²SCAN+rVV10 single point with band energies, 3 runs (50 atoms, 24 k-points): from 18 s (bands at 30 k-points) to 22 s (bands at 36 k-points) on 16 vCPUs (AMD EPYC), summing to 59 s.", "Together these used 1.8 vCPU-hours."]}}